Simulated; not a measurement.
{"molecule": "InMe2(OiPr)", "what": "The cross section and rate for the ionisation of isopropoxodimethylindium by electrons, with its polarisability, in the gas", "formula": "C5H13InO", "ligands": {"Me": "methyl", "OiPr": "isopropoxo"}, "about": "Each species is calculated as one molecule in vacuum, in its lowest form found. Molecules are chosen to fill series, and some have never been made.", "series": ["The ions of MMe2(OiPr), in the gas", "The ions of In(OiPr)X2, in the gas", "The ions of InMe2X, in the gas", "The ions of InMeₙ(OiPr), in the gas", "The ions of InMe₃₋ₙ(OiPr)ₙ, in the gas"], "method": {"structure": "The lowest form found of the neutral, a singlet, from starts that the learned potential OrbMol-v2 proposed. It was relaxed in ωB97X-D3(BJ), in PySCF.", "cross_section": "The binary-encounter-Bethe (BEB) model of Kim and Rudd (Phys. Rev. A 50, 3954), a formula with no fitted constant, on the binding and kinetic energies of Hartree–Fock orbitals from PySCF 2.15.1. Those are in def2-TZVP. The level with the largest share (96%) of the orbital that ωB97X-D3(BJ)'s ion lacks is moved to ωB97M-V's vertical ionisation energy, as is any that lies above that, and the others keep Hartree–Fock's energies, which are often too deep. The rates depend strongly on those levels, so they're rougher than the peak. It's the total over all the ions that a collision gives, but leaves out excitation followed by autoionisation. Orbitals of like energies are listed together. Atoms beyond Ne have that basis uncontracted, and SBKJC core potentials, after Huo and Kim (Chem. Phys. Lett. 319, 576). Ionisation from those cores is left out.", "on_G₀W₀'s_levels": "The same sum, on ωB97X-D3(BJ)'s orbitals in that basis, with their binding energies from PySCF's G₀W₀ (density-fitted, by analytic continuation), and with no level moved. Each estimates a band of the photoelectron spectrum, without spin–orbit coupling, though beyond about 20 eV a real band often breaks up into satellites. Levels that DFT puts deeper than 40 eV only keep DFT's energies, and are marked so. A level's make-up is Löwdin's, in the free atoms' orbitals.", "dipole_and_polarisability": "ωB97M-V without its VV10 term, in PySCF, with all electrons in x2c-TZVPPall and diffuse functions. The polarisability is the electronic part alone, from the dipole in small static fields."}, "checks_against_measurements": ["On 13 measured peak cross sections of main-group molecules (etchants, CO2 and halides of Si, Ga, Ge and Sn), BEB on Hartree–Fock's levels is off by a mean of 1.54 Å² (20.6%), and it misses the limits that were set beforehand (20% in values, 50% in their differences, and 85% of those with the right sign). Its mean signed error is -9.8%, and its largest is 3.71 Å². Its differences between related molecules are 38% off, and 10 of the 11 that are clearly not zero have the right sign. On those 13, BEB on G₀W₀'s levels is off by 22.7%, and misses the limits too. On 7 more (alcohols, oxides of nitrogen and C2H2), which are too few to judge, the two are off by 12.5% and 20.6%, or 16.1% and 19.5% with a rough value for SiMe4.", "The rates, and the cross sections away from the peak, aren't checked.", "On 240 measured photoelectron bands up to 20 eV, of 50 small closed-shell molecules with no metal (matched in order), G₀W₀ is off by a mean of 0.24 eV (1.6%) and at most 1.0 eV, which passes the limit of 3% that was set beforehand. On 58 measured first bands of closed shells, many with heavy atoms, G₀W₀ is off by a mean of 0.15 eV (1.3%) and at most 0.5 eV, which passes the limit of 3% that was set beforehand. Radicals' aren't checked.", "On 16 measured polarisabilities (of hydrides, halides, three metallocenes and OsO4), ωB97M-V is off by a mean of 0.31 Å³ (3.6%), which passes the limit of 6% that was set beforehand, as do its trends. It had no case like this one, so this counts as unchecked."], "vertical_ionisation_energy_eV": {"ωB97M-V": 8.93, "PBE0-D3(BJ)": 8.72, "r²SCAN-D4": 8.55, "B2GP-PLYP-D3(BJ)": 9.02, "CCSD(T)": 9.09}, "Hartree–Fock_orbitals_[binding_eV,kinetic_eV,electrons]": [[10.2, 36.0, 2], [10.7, 49.9, 4, "moved to the ionisation energy"], [12.5, 34.1, 2], [13.2, 34.0, 2], [13.6, 40.1, 2], [13.9, 31.0, 2], [14.2, 27.8, 2], [14.8, 25.9, 8], [15.8, 32.6, 4], [17.2, 32.4, 2], [20.7, 39.5, 2], [24.7, 42.2, 4], [25.0, 35.5, 2], [26.9, 78.9, 2], [27.7, 117.0, 8], [28.1, 79.3, 2], [34.8, 67.7, 2], [97.0, 89.6, 6], [144.2, 59.7, 2], [305.2, 436.0, 10], [557.6, 794.5, 2]], "BEB_cross_section_Å²": {"10 eV": 0.276, "12 eV": 1.03, "15 eV": 2.6, "20 eV": 6.93, "30 eV": 13.1, "50 eV": 18.6, "70 eV": 20.0, "100 eV": 19.7, "200 eV": 15.9, "500 eV": 9.55, "1000 eV": 5.85}, "its_peak": {"eV": 78, "Å²": 20.0}, "BEB_rate_coefficient_for_Maxwellian_electrons_m³_per_s": {"kT = 2 eV": {"value": 5.4e-16, "with_the_methods'_highest_and_lowest_ionisation_energies": [5.1e-16, 6.5e-16]}, "kT = 3 eV": {"value": 4e-15, "with_the_methods'_highest_and_lowest_ionisation_energies": [3.9e-15, 4.5e-15]}, "kT = 5 eV": {"value": 2.6e-14, "with_the_methods'_highest_and_lowest_ionisation_energies": [2.5e-14, 2.7e-14]}, "kT = 10 eV": {"value": 1.3e-13, "with_the_methods'_highest_and_lowest_ionisation_energies": [1.3e-13, 1.4e-13]}}, "on_G₀W₀'s_levels": {"G₀W₀_levels_[binding_eV,kinetic_eV,electrons,make-up]": [[9.3, 54.6, 4, "62% O 2p, 22% C 2p"], [9.9, 35.6, 2, "69% C 2p"], [11.8, 37.7, 2, "47% C 2p, 22% H 1s"], [12.3, 33.8, 2, "60% C 2p, 31% H 1s"], [12.5, 39.6, 2, "47% C 2p, 27% O 2p"], [13.3, 28.9, 4, "56% C 2p, 30% H 1s"], [14.0, 26.6, 8, "59% C 2p, 37% H 1s"], [14.5, 31.8, 2, "60% C 2p, 21% H 1s"], [14.9, 32.2, 2, "57% C 2p, 21% H 1s"], [15.8, 32.8, 2, "49% C 2p, 21% O 2p"], [18.6, 40.8, 2, "28% H 1s, 28% C 2p"], [21.8, 47.1, 4, "43% C 2s, 34% H 1s"], [22.1, 37.5, 2, "47% C 2s, 33% H 1s"], [23.4, 89.1, 2, "55% In 4d"], [24.1, 120.6, 4, "99% In 4d"], [24.2, 105.5, 4, "84% In 4d"], [24.4, 68.3, 2, "37% In 4d, 34% C 2s"], [29.2, 67.3, 2, "59% O 2s"], [84.8, 89.8, 6, "100% In 4p", "DFT's"], [127.9, 60.5, 2, "99% In 4s", "DFT's"], [279.3, 435.5, 10, "99% C 1s", "DFT's"], [521.4, 793.9, 2, "100% O 1s", "DFT's"]], "BEB_cross_section_Å²": {"10 eV": 0.171, "12 eV": 0.906, "15 eV": 3.04, "20 eV": 7.9, "30 eV": 14.8, "50 eV": 20.6, "70 eV": 21.9, "100 eV": 21.5, "200 eV": 17.3, "500 eV": 10.3, "1000 eV": 6.33}, "its_peak": {"eV": 76, "Å²": 22.0}, "BEB_rate_coefficient_for_Maxwellian_electrons_m³_per_s": {"kT = 2 eV": 5.4e-16, "kT = 3 eV": 4.3e-15, "kT = 5 eV": 2.8e-14, "kT = 10 eV": 1.5e-13}, "agreement": "Its first level, at 9.28 eV, is 4% above ωB97M-V's vertical ionisation energy. Its peak is 10% above that on Hartree–Fock's levels, and its rate at kT = 3 eV is 7% above theirs."}, "in_ωB97M-V": {"dipole_moment_D": 2.23, "mean_polarisability_Å³": 15.7}, "atoms_in_ωB97X-D3(BJ)_Å": "In 0.000 0.000 0.000; C -1.401 1.528 0.510; H -1.822 1.378 1.515; H -0.915 2.514 0.466; H -2.232 1.525 -0.213; C 0.266 -2.066 0.430; H 1.179 -2.422 -0.067; H -0.591 -2.656 0.070; H 0.359 -2.232 1.514; C 0.482 2.117 -2.794; C 1.521 1.955 -1.683; C 2.930 2.257 -2.185; O 1.498 0.641 -1.165; H 0.684 1.396 -3.603; H -0.535 1.926 -2.409; H 0.493 3.134 -3.218; H 1.279 2.691 -0.884; H 3.198 1.556 -2.991; H 3.659 2.133 -1.369; H 3.008 3.286 -2.573", "run_times": ["ωB97X-D3(BJ) relaxations of a neutral species, with its vibrations, and its single points in four functionals and with spin–orbit coupling, and its ions at that structure, its Hartree–Fock orbitals and its dipole in small fields, in PySCF (20 atoms): 873 s on 8 vCPUs (AMD EPYC).", "ωB97X-D3(BJ) single points of a neutral and its cation, with the neutral's Hartree–Fock orbitals and G0W0 levels, in PySCF (20 atoms): 99 s on 8 vCPUs (Intel Xeon)."]}